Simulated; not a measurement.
{"property": "migration barrier of a dopant or an impurity", "host": "WSe2", "host_structure": "bulk 2H", "guest": "Zr", "defect": "interstitial Zr", "charge": 2, "unpaired_electrons": 2, "choice_of_charge": "A rough first look in r²SCAN tried the charges +4, +3, +2, +1 and 0. This one was taken as the lowest of those over part of the gap. It needn't be the stable one at a given Fermi level.", "definition": "The highest point of the lowest path that was found on which the guest can travel without end in at least one direction, counted from the defect's lowest form (a form is a relaxed local minimum), at a fixed charge and spin. As for diffusion in equilibrium, the path needn't pass through that form, though a guest that starts there has to get out of it first. The guest may take a host atom's site while that atom stays beside it (within 3.3 Å for the lowest form, unless the path has a lower one, and about 4.7 Å on the way, or 0.3 Å more in the larger cell). It leaves out the energy to form the defect, and any trapping at others.", "method": "Plane-wave PAW DFT in our DFT code, on the host's measured lattice (Schutte et al., 1987, doi:10.1016/0022-4596(87)90057-0), with the supercell fixed and all atoms free, but for one far atom in each layer, whose two coordinates along the layer were fixed to keep the layers in register. Forms were relaxed from many starts and joined by climbing-image elastic bands, in r²SCAN at 420 eV, in 72 sites with one mean-value k-point. The search then went on from its low forms and hops in 192 sites with one mean-value k-point. In all it took 184 relaxations and 133 bands in r²SCAN. r²SCAN's barrier is from single points on the deciding structures, at 520 eV with 2×2×2 k-points. HSE06's adds to each of those the change from r²SCAN to HSE06 in the 72-site cell, where both relaxed the forms and the bands. HSE06 had no search of its own. The number of unpaired electrons was held, and a path on which it changes could be lower. A charged cell has a uniform background, and no correction, which would nearly cancel in a barrier. There is no zero-point, thermal, spin–orbit or added dispersion term.", "known_errors": "Against measured barriers of interstitials, r²SCAN missed 13 in covalent semiconductors, mostly silicon, by 0.11 eV on average (at worst 0.75 too low); 5 of H, Li and He in TiO₂, SnO₂ and In₂O₃ by 0.42 eV on average (at worst 1.15 too low); and 10 loosely measured ones, most in nitrides, by 0.43 eV on average (at worst 1.15 too low). HSE06 did about as well. None was of a halogen or in HfO₂, ZrO₂ or Al₂O₃, and a measured barrier can include trapping or be along a harder direction. The search can miss a lower form or path. A second one, with other random starts and twice the effort, moved 3 of 97 barriers by over 0.1 eV. VASP, on the same structures, came within 0.02 eV of 18 r²SCAN barriers of closed-shell defects in hosts with a gap, on average, and 0.11 at worst.", "doubts": ["Some of these results are doubtful; see the notes after them."], "migration_barrier_eV": {"r2SCAN": 0.98, "HSE06": null}, "r2SCAN_barrier_is_for_travel": "within the (0 0 1) plane", "why_null": {"HSE06": "An elastic band at the top of the path is highest at an end that lies above its own form, so that hop's saddle wasn't found."}, "directions": {"about": "These are r²SCAN's as relaxed, and those by extent count from form A. Directions and planes are in the conventional cell, and stand for their equivalents, which together may span more dimensions than one path does. All but the lowest had a lighter search, and so are upper bounds.", "r2SCAN_barriers_by_extent_of_travel_eV": {"within the (0 0 1) plane": 0.97, "in all three dimensions": 3.76}}, "path": {"about": "Structures and energies here are r²SCAN's as relaxed, before the final single points, and energies count from form A. A letter stands for all of a form's copies by symmetry, and a hop may be taken either way. Up to five of the lowest forms are listed, with those on the path. Other atoms than those named may lie well off their sites.", "forms": {"A": {"r2SCAN_energy_eV": 0.0, "is": "Zr between the sites. Nearest to the guest are 6 Se at 2.62 Å."}, "B": {"r2SCAN_energy_eV": 0.8, "is": "Zr between the sites. Nearest to the guest are 2 Se at 2.43 Å and 4 Se at 2.84 to 2.86 Å."}, "C": {"r2SCAN_energy_eV": 2.96, "is": "Zr 0.7 Å from a site of W, with a displaced W atom 2.5 Å from it. Nearest to the guest are 1 W at 2.46 Å, 2 Se at 2.47 Å, 2 W at 2.84 to 2.88 Å and 4 Se at 2.89 to 2.93 Å."}}, "hops": [{"hop": 1, "between": ["A", "A"], "largest_moves": "Zr by 3.3 Å", "r2SCAN_energies_along_it_eV": [0.0, 0.08, 0.48, 0.97, 0.85, 0.8, 0.16, 0.0], "is_the_highest": true, "its_moments_or_occupations_change_on_the_way": true}], "a_sequence_of_hops_that_repeats": [1], "at_the_highest_saddle": "Nearest to the guest are 3 Se at 2.43 to 2.61 Å and 2 Se at 2.81 to 3.00 Å."}, "other_spins_with_energies_over_this_lowest_form": [{"unpaired_electrons": 0, "is_a_closed_shell": true, "lowest_form_eV": {"r2SCAN_in_the_smaller_cell": 0.34}, "top_of_its_path_eV": {"r2SCAN_in_the_smaller_cell": 1.44}}], "r2SCAN_as_relaxed_by_sites_in_the_supercell_eV": {"72": 1.08, "192": 0.97, "72, for the larger cell's form and saddle": 1.13}, "structures": {"about": "The cells are the host's measured ones. The atoms are those within 4.5 Å of the guest, in Å from it, as r²SCAN relaxed them. The saddle needn't lie beside the lowest form.", "space_group": "P6_3/mmc (194)", "conventional_cell_ang": [[3.282, 0.0, 0.0], [-1.641, 2.842, 0.0], [0.0, 0.0, 12.96]], "supercell_ang": [[13.128, 0.0, 0.0], [-6.564, 11.369, 0.0], [0.0, 0.0, 25.92]], "lowest_form": ["Zr 0.00 0.00 0.00", "Se 0.00 1.96 1.73", "Se 1.70 0.98 -1.73", "Se 1.70 -0.99 1.73", "Se 0.00 -1.97 -1.73", "Se -1.70 0.98 -1.73", "Se -1.71 -0.98 1.73", "W 0.00 1.93 -3.36", "W 0.00 -1.93 3.36", "W 1.67 0.96 3.36", "W 1.67 -0.97 -3.36", "W -1.67 -0.97 -3.36", "W -1.67 0.96 3.36", "Se 3.28 1.89 1.64", "Se -3.28 -1.90 -1.64", "Se 3.28 -1.90 -1.64", "Se 0.00 3.79 -1.64", "Se -3.28 1.89 1.65", "Se 0.00 -3.79 1.64"], "highest_saddle": ["Zr 0.00 0.00 0.00", "Se 1.55 -0.26 -1.86", "Se -0.71 1.05 2.08", "Se -2.06 -0.23 -1.59", "Se 1.04 -1.95 1.73", "Se -0.34 2.57 -1.51", "Se 2.68 0.89 1.72", "W -0.35 0.72 -3.26", "Se -0.34 -2.98 -1.59", "Se -2.18 -1.91 1.78", "W 1.08 -0.06 3.45", "W 1.32 -2.17 -3.36", "W -2.28 -0.09 3.56", "Se 2.94 2.64 -1.58", "Se 1.08 3.73 1.78", "Se -3.83 0.88 1.80", "W -2.02 -2.10 -3.26"]}, "notes_on_the_results": {"doubts": ["r²SCAN's barrier changed by -0.15 eV from the smaller supercell to the larger, so it may not be converged in the cell's size. The larger has twice as many layers but is only 15% wider, so the guest is hardly more dilute along them."]}, "warnings_in_any_run_including_those_set_aside": {"cutoff_below_recommended": "The cutoff of 420 eV is below the recommended 500 eV.", "changed_orbitals": "An atom's p, d or f electrons moved to other orbitals or atoms between two SCF runs.", "lost_moment": "An atom or the cell lost its initial magnetic moment.", "changed_spin": "The magnetic moment of an atom or the cell changed by 0.3 Bohr magnetons between two SCF runs.", "neb_electronic_states": "The barrier may be based on energies from two different electronic states.", "barrier_in_doubt": "The path is highest at an end point, so it has no barrier, to the accuracy of force_tolerance.", "neb_end_point": "The last end point has a residual force of 2.37 eV/Å, so the barrier from this end point is underestimated."}, "run_times": ["a first look at one charge, with several r²SCAN relaxations side by side, in our DFT code (73 atoms): 620 s on 16 vCPUs (AMD EPYC).", "a stretch of the search, which is many r²SCAN relaxations and elastic bands, in our DFT code, 9 runs (73 atoms): 3,300 to 7,309 s each on 16 vCPUs (AMD EPYC).", "r²SCAN single point, in our DFT code, 6 runs (73 atoms): 18 to 41 s each on 16 vCPUs (AMD EPYC).", "a stretch of the search, which is many r²SCAN relaxations and elastic bands, in our DFT code, 2 runs (193 atoms): 7,006 to 8,459 s each on 32 vCPUs (Intel Xeon).", "r²SCAN single point, at the higher cutoff and on the finer mesh, in our DFT code, 3 runs (193 atoms): 650 to 942 s each on 32 vCPUs (AMD EPYC, Intel Xeon).", "relaxations in r²SCAN and then in HSE06, in our DFT code (73 atoms): 492 s on 16 vCPUs (AMD EPYC).", "elastic bands in r²SCAN and then in HSE06, with their ends' relaxations, in our DFT code, 2 runs (73 atoms): 1,471 to 1,799 s each on 16 vCPUs (AMD EPYC).", "elastic bands in r²SCAN and then in HSE06, with their ends' relaxations, in our DFT code, 2 runs (73 atoms): 1,892 to 2,871 s each on 32 vCPUs (AMD EPYC).", "HSE06 single point, in our DFT code (73 atoms): 356 s on 16 vCPUs (AMD EPYC)."]}